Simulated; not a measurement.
{"formula": "BaBiO3", "space_group": "C2/m", "property": "Seebeck coefficient against doping and temperature", "of": {"carriers": "electrons"}, "method": {"name": "Boltzmann equation at a constant relaxation time, on r²SCAN's bands with spin–orbit coupling", "program": "The DFT code and BoltzTraP2 26.3.1", "known_error": "In our tests on 18 doped crystals with gaps under 1 eV in r²SCAN, it missed 76 measured coefficients by 24 μV/K in the median, and nine in ten by under 100."}, "notes": ["BoltzTraP2 interpolated the bands from 641 k-points that symmetry leaves distinct, and misses further points near the edges by about 1 meV.", "The undoped values hang on the gap, and the coefficient above all on the assumption that electrons and holes have the same relaxation time.", "Each mass is that of one parabolic band with as many electrons and the same conductivity or Seebeck coefficient. Those are of the electrons alone, and count the undoped crystal's own among them.", "The values without an axis are for grains of all orientations side by side. In so low a symmetry the axes are the conductivity's principal ones, which are found anew at each doping and temperature.", "While one sign of carrier conducts, the coefficient depends on how the relaxation time changes with energy, and not on its length. The second set of values has scattering in proportion to the density of states, which in doped crystals missed measurements by more, nearly always falling short, and sometimes had the wrong sign.", "Doping only moves the Fermi level in the static crystal's bands, which is crude at 10²¹ per cm³. Phonon drag and polarons are left out, and whether the crystal can be so doped or so heated isn't calculated."], "caution": "Some of these results are doubtful; see the notes after them.", "values": {"net_doping_per_cm3": [1e+18, 1e+19, 1e+20, 1e+21], "seebeck_coefficient_microvolt_per_K": {"300 K": [-319, -190, -70, null], "600 K": [-79, -167, -136, null], "900 K": [-60, -89, -165, -70]}, "seebeck_coefficient_with_scattering_by_density_of_states_microvolt_per_K": {"300 K": [-283, -128, -20, null], "600 K": [-202, -177, -62, null], "900 K": [-150, -146, -96, -20]}, "seebeck_coefficient_by_axis_microvolt_per_K": {"best conducting": {"300 K": [-316, -183, -66, null], "600 K": [-86, -166, -127, null], "900 K": [-65, -91, -157, -68]}, "second": {"300 K": [-356, -200, -71, null], "600 K": [4, -210, -137, null], "900 K": [-11, -46, -172, -75]}, "third": {"300 K": [-284, -193, -78, null], "600 K": [-163, -124, -148, null], "900 K": [-109, -132, -170, -68]}}, "conductivity_over_relaxation_time_1e18_per_ohm_m_s": {"300 K": [0.12, 1.1, 9.9, null], "600 K": [1.2, 1.7, 9.6, null], "900 K": [4.3, 4.6, 9.9, 70]}, "conductivity_over_relaxation_time_by_axis_1e18_per_ohm_m_s": {"best conducting": {"300 K": [0.18, 1.5, 13, null], "600 K": [1.6, 2.2, 12, null], "900 K": [5.4, 5.7, 12, 78]}, "second": {"300 K": [0.1, 0.94, 9.2, null], "600 K": [1.1, 1.4, 8.9, null], "900 K": [4.0, 4.2, 9.1, 68]}, "third": {"300 K": [0.093, 0.79, 7.6, null], "600 K": [0.99, 1.4, 7.7, null], "900 K": [3.6, 3.8, 8.4, 64]}}, "undoped_seebeck_coefficient_microvolt_per_K": {"300 K": -118, "600 K": -65, "900 K": -57}, "undoped_seebeck_coefficient_with_scattering_by_density_of_states_microvolt_per_K": {"300 K": -364, "600 K": -204, "900 K": -150}, "undoped_seebeck_coefficient_by_axis_microvolt_per_K": {"best conducting": {"300 K": -135, "600 K": -72, "900 K": -62}, "second": {"300 K": 55, "600 K": 21, "900 K": -8}, "third": {"300 K": -312, "600 K": -154, "900 K": -106}}, "undoped_conductivity_over_relaxation_time_1e18_per_ohm_m_s": {"300 K": 0.053, "600 K": 1.2, "900 K": 4.3}, "undoped_conductivity_over_relaxation_time_by_axis_1e18_per_ohm_m_s": {"best conducting": {"300 K": 0.075, "600 K": 1.6, "900 K": 5.3}, "second": {"300 K": 0.048, "600 K": 1.1, "900 K": 4.0}, "third": {"300 K": 0.036, "600 K": 0.95, "900 K": 3.5}}, "undoped_carriers_of_each_sign_per_cm3": {"300 K": 3.4e+17, "600 K": 8.4e+18, "900 K": 3.2e+19}, "fermi_level_above_the_conduction_band_bottom_eV": {"300 K": [-0.04, 0.03, 0.18, null], "600 K": [-0.03, 0.0, 0.16, null], "900 K": [0.0, 0.02, 0.13, 0.5]}, "conductivity_mass_in_electron_masses": {"300 K": [0.26, 0.26, 0.29, null], "600 K": [0.28, 0.28, 0.3, null], "900 K": [0.3, 0.3, 0.31, 0.4]}, "seebeck_mass_in_electron_masses": {"300 K": [0.39, 0.41, 0.52, null], "600 K": [0.48, 0.48, 0.58, null], "900 K": [0.58, 0.58, 0.63, 0.8]}, "highest_power_factor_over_relaxation_time_1e10_W_per_m_K2_s": {"300 K": 6.2, "600 K": 21, "900 K": 40}, "doping_at_that_power_factor_per_cm3": {"300 K": 3e+20, "600 K": 3e+20, "900 K": 4e+20}, "seebeck_coefficient_at_that_power_factor_microvolt_per_K": {"300 K": -52, "600 K": -87, "900 K": -108}, "with_a_coefficient_of_at_least_100_microvolt_per_K": {"highest_power_factor_over_relaxation_time_1e10_W_per_m_K2_s": {"300 K": 4.6, "600 K": 21}, "doping_at_that_power_factor_per_cm3": {"300 K": 4e+19, "600 K": 2e+20}, "seebeck_coefficient_at_that_power_factor_microvolt_per_K": {"300 K": -111, "600 K": -100}}, "gap_of_these_bands_eV": 0.22}, "structure": {"cell": {"a": 10.641, "b": 6.15, "c": 6.207, "beta": 125.33}, "sites": [["Ba", "4i", 0.2489, 0, 0.7425], ["Bi", "2a", 0, 0, 0], ["Bi", "2d", 0, 0.5, 0.5], ["O", "4i", 0.2606, 0, 0.1886], ["O", "8j", 0.0396, 0.2577, 0.3011]], "relaxed_in": "r²SCAN", "starting_structure": "a calculated one from the Open Quantum Materials Database"}, "ground_state": {"method": "r²SCAN", "program": "dft", "energy_above_hull_meV_per_atom": 0, "magnetic_order": "none"}, "notes_on_the_results": {"notes": ["The undoped crystal's own electrons and holes change the coefficient by 10 μV/K or more up to 10¹⁸ per cm³ at 300 K, up to 10¹⁹ at 600 K and up to 10²⁰ at 900 K, and the second set's often at heavier doping and lower temperature too. Those values hang on the gap, and on giving electrons and holes the same relaxation time. r²SCAN usually makes a gap too narrow. HSE06 gives these bands a gap of 0.59 eV.", "The bands have a gap of 0.22 eV, against a gap of 0.29 eV without spin–orbit coupling.", "Within 0.3 eV of their bottom, the conduction bands have minima at the zone-boundary point k = (0, 0, 0.5) (one valley), at the zone-boundary point k = (1, 0, −0.5) (one valley, 0.03 eV higher), at the zone-boundary point k = (0.5, 0.5, 0) (one valley, 0.20 eV higher) and at the zone-boundary point k = (0.5, 0.5, 0) (one valley, 0.20 eV higher). Here k is in the reciprocal axes of the conventional cell. Valleys with a barrier of under 15 meV between them count as one.", "A null Seebeck coefficient at one doping is where the Fermi level would lie over 0.5 eV beyond the gap, which wasn't calculated.", "The highest power factor is sought among the dopings of 10¹⁷ to 10²¹ per cm³ that give the coefficient the carriers' own sign, and leave the Fermi level within 0.5 eV of the gap. At 300 and 600 K its coefficient is under 100 μV/K in size, so the carriers' own conduction of heat would leave a poor thermoelectric.", "The remaining notes are on the crystal's structure and ground state.", "The crystal's relaxation began in space group P-1 with 10 atoms in the primitive cell, and ended within 0.03 Å of the higher symmetry of space group C2/m.", "In r²SCAN, a gap as narrow as this crystal's is often half the real one, or less."]}, "run_times": {"this_property": ["r²SCAN+SOC single point with band energies, 3 runs (10 atoms, 5×5×5 k-mesh): from 34 s (bands at 112 k-points) to 79 s (bands at 305 k-points) on 16 vCPUs (Intel Xeon), summing to 2.6 min.", "BoltzTraP2, band interpolation and Boltzmann transport (10 atoms, 2 bands, 641 irreducible k-points): 6 s on 4 vCPUs (Intel Xeon).", "BoltzTraP2, band interpolation and search for valleys (10 atoms, 2 bands, 641 irreducible k-points): 6 s on 4 vCPUs (Intel Xeon).", "Together these used 43 vCPU-minutes."]}}